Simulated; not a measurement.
{"formula": "KSiSe3", "space_group": "P-1", "property": "Bader charges", "method": {"name": "r²SCAN+rVV10, with Bader's analysis of the density", "program": "our DFT code", "known_error": "In our tests on over 100 crystals, our DFT code's and VASP's mean charges of an element differed by 0.01 e in the median, and by about 0.3 e at most, in perchlorates, where our DFT code's match a calculation with all the electrons."}, "notes": ["Sites are numbered by element in the order of the structure's list, and are given only where an element's atoms differ by 0.05 e or more.", "A Bader charge is not an oxidation state: in a salt it's usually smaller, and in an alloy it also counts how the atoms share the space.", "Our own script averages the atoms' charges, and gives any maximum of the density on a bond between two like atoms of a non-metal or metalloid to those atoms.", "The remaining notes are on the crystal's structure and ground state.", "The gap in r²SCAN+rVV10 is typically 20 to 30% too narrow, by our tests."], "structure": {"cell": {"a": 6.721, "b": 7.188, "c": 7.106, "alpha": 104.71, "beta": 101.94, "gamma": 114.8}, "sites": [["K", "2i", 0.2232, 0.3396, 0.1893], ["Si", "2i", 0.1461, 0.8871, 0.4382], ["Se", "2i", 0.1995, 0.6647, 0.6042], ["Se", "2i", 0.2515, 0.224, 0.6883], ["Se", "2i", 0.2915, 0.8952, 0.1882]], "relaxed_in": "r²SCAN+rVV10", "starting_structure": "a calculated one from the Alexandria database"}, "values": {"mean_charges_e": {"K": 0.83, "Si": 2.19, "Se": -1.01}, "charges_of_unlike_sites_e": {"Se1": -0.68, "Se2": -1.2, "Se3": -1.15}, "mean_basin_volumes_Å3": {"K": 22.3, "Si": 8.4, "Se": 36.7}}, "ground_state": {"method": "r²SCAN+rVV10", "program": "our DFT code", "energy_above_hull_meV_per_atom": 31, "magnetic_order": "none"}, "run_times": {"this_property": ["Our DFT code, r²SCAN+rVV10 single point with Bader charges (10 atoms, 150 k-points): 27 s on 16 vCPUs (Intel Xeon)."]}}